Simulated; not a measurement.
{"formula": "ZrTi2Al", "space_group": "Amm2", "property": "magnetic ground state among collinear orders", "method": {"name": "r²SCAN", "program": "dft", "known_error": "On metals with no moment on V to Ni or in an f shell in our tests, it told rightly whether a magnet has a net moment or is an antiferromagnet in 4 of 7, gave moments to 7 of 18 that have no magnetic order, and made weak magnets' moments several times too large. Its competing phases and elements may have used any of our builds. Put on one zero, their energies agreed within 0.13 meV per atom in nine of ten, but about one magnetic run in fifty ended in another state."}, "notes": ["The moments are spins alone, and a site's is that within a sphere whose radius is about 0.4 of its atom's shortest bond.", "A label such as Ti1 counts that element's sites, in the structure's order."], "caution": "Some of these results are doubtful; see the notes after them.", "values": {"magnetic_order": "antiferromagnetic", "kind_of_order_is_decided_in_this_method": true, "net_moment_μB_per_formula_unit": 0.0, "site_moments_μB": {"Ti1": [0.43, -0.43], "Ti2": [0.43, -0.43], "Ti3": [0.51, -0.51, 0.33, -0.33]}, "list_of_orders": [{"order": "the ground state's order (spins opposed in half of the Ti2–Ti3 pairs at 2.81 Å, half of the Ti1–Ti2 pairs at 4.12 Å and none at 4.28 Å)", "energy_meV_per_magnetic_atom": -1.7}, {"order": "spins opposed in all of the Ti1–Ti2 pairs at 4.12 Å and all at 4.28 Å (0.3 μB on only half of the Ti)", "energy_meV_per_magnetic_atom": 0}, {"order": "spins opposed in all of the Ti1–Ti2 pairs at 4.12 Å and none at 4.28 Å (0.3 μB on only 1/4 of the Ti)", "energy_meV_per_magnetic_atom": 0.6}]}, "structure": {"cell": {"a": 4.787, "b": 5.916, "c": 10.292}, "sites": [["Zr", "4d", 0, 0.2491, 0], ["Ti", "2a", 0, 0, 0.2432], ["Ti", "2b", 0.5, 0, 0.5916], ["Ti", "4e", 0.5, 0.2465, 0.826], ["Al", "2a", 0, 0, 0.7492], ["Al", "2b", 0.5, 0, 0.0858]], "relaxed_in": "r²SCAN", "starting_structure": "a calculated one from the Materials Project"}, "ground_state": {"method": "r²SCAN", "program": "dft", "energy_above_hull_meV_per_atom": 49}, "notes_on_the_results": {"notes": ["By their coarse meshes of k-points, the list's energies can be several meV off.", "Another structure of this formula, one from OQMD in space group Cmcm, lies 25 meV per atom below the crystal.", "Spins are opposed in half of the Ti2–Ti3 pairs at 2.82 Å and in all of the Ti3–Ti3 pairs at 2.92 Å. DFT often gives a metal weak moments that the real one lacks, so this one's may not be real.", "This is the lowest state found from ten collinear starts. The list's distances and energies, per Ti, are from rougher runs with fewer k-points, on the structure relaxed from parallel spins. With the two compared states relaxed and with the full k-points, this state lies 1.9 meV per Ti below the state that parallel spins led to. Some spins of a parallel start turned over by themselves, so there is no relaxed parallel state to compare with. The list leaves out the state without moments, which lies at +0.9.", "In its magnetic order, a distortion shifts atoms by up to 0.01 Å, which is averaged out in the structure that is given."]}}